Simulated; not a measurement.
{"formula": "PbYInCl6", "space_group": "P-31c", "property": "Bader charges", "method": {"name": "r²SCAN+rVV10, with Bader's analysis of the density", "program": "our DFT code", "known_error": "In our tests on over 100 crystals, our DFT code's and VASP's mean charges of an element differed by 0.01 e in the median, and by about 0.3 e at most, in perchlorates, where our DFT code's match a calculation with all the electrons."}, "notes": ["A Bader charge is not an oxidation state: in a salt it's usually smaller, and in an alloy it also counts how the atoms share the space.", "Our own script averages the atoms' charges, and gives any maximum of the density on a bond between two like atoms of a non-metal or metalloid to those atoms.", "The values leave out spin–orbit coupling.", "The remaining notes are on the crystal's structure and ground state.", "The gap of a halide in r²SCAN+rVV10 is typically 25 to 35% too narrow, by our tests.", "With spin–orbit coupling a gap in r²SCAN+rVV10 is usually too narrow, so it needn't be nearer the real one than the gap without."], "structure": {"cell": {"a": 7.281, "c": 12.566}, "sites": [["Pb", "2c", "1/3", "2/3", 0.25], ["Y", "2d", "2/3", "1/3", 0.25], ["In", "2b", 0, 0, 0], ["Cl", "12i", 0.0253, 0.3807, 0.6294]], "relaxed_in": "r²SCAN+rVV10", "starting_structure": "a calculated one from the Alexandria database"}, "values": {"mean_charges_e": {"Pb": 1.35, "Y": 2.17, "In": 0.85, "Cl": -0.73}, "mean_basin_volumes_Å3": {"Pb": 24.5, "Y": 14.0, "In": 31.6, "Cl": 35.2}}, "ground_state": {"method": "r²SCAN+rVV10", "program": "our DFT code", "energy_above_hull_meV_per_atom": 55, "magnetic_order": "none"}, "notes_on_the_results": {"notes": ["The basins leave out 3% of the cell, where the density is under 0.001 electrons per bohr³."]}, "run_times": {"this_property": ["Our DFT code, r²SCAN+rVV10 single point with Bader charges (18 atoms, 75 k-points): 8 s on 16 vCPUs (AMD EPYC)."]}}